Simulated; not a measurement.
{"formula": "PdCu4Ge", "space_group": "C2/m", "property": "plasma frequency and Fermi velocity", "method": {"name": "r²SCAN", "program": "The DFT code and BoltzTraP2 26.3.1", "known_error": "In our tests on 28 metals, its plasma frequencies missed the measured ones by 13% in the median and were mostly too high, most of all in the magnets Fe and FeSn, at 1.7 and 2.6 times the measured."}, "notes": ["BoltzTraP2 interpolated the bands from 5772 irreducible k-points. The sums over the Fermi surface are at 300 K, without spin–orbit coupling. The plasma frequency is Drude's, unscreened. All electrons are taken to have one mean free path λ, which isn't calculated. Correlations that make electrons heavier are left out."], "values": {"plasma_frequency_eV": 6.4, "rms_fermi_velocity_1e5_m_per_s": 7.59, "resistivity_times_mean_free_path_1e-16_ohm_m2": 9.62, "lowest_plasma_frequency_eV": 5.91, "highest_plasma_frequency_eV": 7.03, "resistivity_times_mean_free_path_along_best_axis_1e-16_ohm_m2": 8.56, "resistivity_times_mean_free_path_along_worst_axis_1e-16_ohm_m2": 11.2}, "structure": {"cell": {"a": 8.368, "b": 3.814, "c": 5.107, "beta": 111.31}, "sites": [["Pd", "2a", 0, 0, 0], ["Cu", "4i", 0.32, 0, 0.6642], ["Cu", "4i", 0.3388, 0, 0.1727], ["Ge", "2c", 0, 0, 0.5]], "relaxed_in": "r²SCAN", "starting_structure": "a calculated one from the Alexandria database"}, "ground_state": {"method": "r²SCAN", "program": "dft", "energy_above_hull_meV_per_atom": 60, "magnetic_order": "none"}, "notes_on_the_results": {"notes": ["The plasma frequency is 7.03 eV at 2° from c, 6.21 along b and 5.91 at 2° from the normal to the bc plane, with a root mean square of 6.40. On their own k-mesh, these sums have 0.34 states per eV and atom at the Fermi level.", "The resistivity times λ is 8.56 × 10⁻¹⁶ Ω m² at 7° from c, 9.48 along b and 11.2 at 7° from the normal to the bc plane, with a harmonic mean of 9.62."]}, "run_times": {"this_property": ["r²SCAN single point with band energies, 4 runs (6 atoms, 560 k-points): from 23 s to 27 s (both of those: bands at 320 k-points) on 4 vCPUs, summing to 1.7 min.", "r²SCAN single point with band energies, 8 runs (6 atoms, 560 k-points): from 9 s to 16 s (both of those: bands at 1,009 k-points) on 16 vCPUs (AMD EPYC), summing to 96 s.", "BoltzTraP2, band interpolation and Boltzmann transport, 3 runs (6 atoms, 4 bands): from 9 s (262 irreducible k-points) to 21 s (2,018 irreducible k-points) on 4 vCPUs (Intel Xeon), summing to 43 s.", "BoltzTraP2, band interpolation and Boltzmann transport (6 atoms, 4 bands, 5,772 irreducible k-points): 99 s on 32 vCPUs (AMD EPYC).", "Together these used 88 vCPU-minutes."]}}